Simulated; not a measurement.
{"material": "amorphous ErTaO₄ on monolayer WS₂", "family": "amorphous insulators on monolayer channels", "design": {"channel": "WS2", "host": "Ta", "guest": "Er", "share": 0.5, "nitrogen": 0}, "what": "one periodic stack of amorphous ErTaO₄ and monolayer WS₂, with two interfaces", "formula": "Er18Ta18W12H8O76S24", "method": "A stack is periodic, with one perfect trigonal prismatic sheet of 12 formula units between the two faces of a film of the insulator. The film was melted and quenched alone by the learned potential PET-MAD, with every mass set to 25 u, and four hydrogens on each face, which extra anions balance (two H₂O in an oxide). Restraints kept it within 21 Å, the anions apart, and each hydrogen on an anion near its face. That potential, with D3's dispersion, laid the sheet on the film and set the stack's height. Then r²SCAN+rVV10 relaxed its atoms for up to about eight steps at Γ, and r²SCAN at one other k-point lined up the sheet and the film's middle by the potentials at their atoms. The insulator's edges are medians over 6 cells of the glass alone, which PET-MAD quenched and r²SCAN relaxed. They are from PBE0 with 1/ε∞ of exact exchange, in one snapshot of PET-MAD's zero-point and 300 K vibrations. The sheet is cut from the 2H crystal, as r²SCAN+rVV10 relaxes that. Its edges are the free sheet's in HSE06, each moved as spin–orbit coupling moves r²SCAN's. The code is our DFT code, but for the crystal, the spin–orbit shifts and the glass's ε∞, which are VASP's.", "check_against_measurements": {"summary": "This method failed its check, against 20 barriers for holes by photoemission on MoS₂ and WS₂ of one or more layers. A change of insulator was 1.31 eV off (root mean square), where 0.5 was allowed and predicting no change gives 1.28. The values were 1.0 eV off, and the worst, one each of TiO₂ and ZnO, 2.5 eV. Three changes of channel on silica were 0.95 eV off, against 0.57. Six conduction edges by internal photoemission were from 0.4 eV too low to 1.4 eV too high. These figures are from before hydrogen was tethered to the anions in the melt. The channel's gap, which the barrier for electrons subtracts, is unchecked, as are the density, the permittivity and the bonds.", "properties": {}}, "known_limit": "Where our DFT code holds a lanthanide's 4f shell in the core, it uses pslibrary's PAW files with an added f projector. That projector was set by agreement with VASP, so a repeat in VASP isn't wholly independent.", "caveats": ["The barriers rest on the dipoles of the film's faces, which the potential and the assumed amount of hydrogen set, and the standard errors leave that out. The potential feels no long-range field, and nothing keeps a film unpolarised. So a stack's barriers are for the film's middle, between faces whose own can differ by 2 eV. An insulator that is grown on a sheet may meet it quite differently, and its screening of the sheet's gap isn't included.", "A stack has a gap if r²SCAN gives it over 0.3 eV at its one k-point. The others are averaged in, and the mean is unsound if they are the majority.", "The learned potential treated Er as Y. DFT has Er with its 4f shell in the core, so the edges leave out any 4f levels.", "By our own rule, a cell is partly crystallised if its cations' strongest Bragg peak is over half a perfect crystal's. Glassy ones have 0.15 to 0.4 of it, and some lie between.", "The hybrid's gaps of these glasses can miss those of real films by about 2 eV either way. Silica's is 9.9 eV against a measured 8.9 (Afanas'ev and Stesmans, 2000).", "The quick quench leaves defects in some films, such as molecules of water, or silicon with under four anions."], "this_stack": {"electron_barrier_ev": 2.095, "hole_barrier_ev": 1.516, "r2scan_gap_at_one_k_point_ev": 2.48}, "mean_of_all_stacks": {"electron_barrier_ev": 1.552, "hole_barrier_ev": 2.058, "percent_with_a_gap": 100.0}, "partly_crystallised": false, "strongest_bragg_peak_of_the_cations": 0.311, "closest_pair_across_without_hydrogen": {"atoms": "S–O", "angstrom": 3.02}, "hydrogens_on_no_anion": 0, "oxygens_with_two_or_more_hydrogens": 1, "quench_ps": 13.8, "structure_from_learned_potential": {"lattice_angstrom": [[10.97, 0.0, 0.0], [-5.485, 9.5, 0.0], [0.0, 0.0, 25.041]], "sites_fractional": [["W", 0.1376, 0.6569, 0.0521], ["S", 0.8029, 0.3218, 0.9897], ["S", 0.804, 0.3224, 0.1146], ["W", 0.304, 0.989, 0.0529], ["S", 0.9704, 0.6561, 0.9899], ["S", 0.9707, 0.6554, 0.1146], ["W", 0.136, 0.1548, 0.053], ["S", 0.8042, 0.8221, 0.9904], ["S", 0.8039, 0.822, 0.1147], ["W", 0.3037, 0.4897, 0.0525], ["S", 0.9703, 0.1544, 0.9898], ["S", 0.97, 0.1566, 0.1149], ["W", 0.4706, 0.8223, 0.0525], ["S", 0.1368, 0.4895, 0.9898], ["S", 0.135, 0.4887, 0.1138], ["W", 0.4698, 0.321, 0.0525], ["S", 0.1379, 0.9895, 0.9905], ["S", 0.1368, 0.9889, 0.1155], ["W", 0.6366, 0.6557, 0.0525], ["S", 0.3026, 0.3219, 0.9909], ["S", 0.3039, 0.3228, 0.1146], ["W", 0.8038, 0.9893, 0.0525], ["S", 0.4706, 0.6552, 0.99], ["S", 0.4706, 0.6555, 0.1148], ["W", 0.6368, 0.1553, 0.0524], ["S", 0.3047, 0.8234, 0.9899], ["S", 0.3038, 0.822, 0.115], ["W", 0.8048, 0.4885, 0.0524], ["S", 0.47, 0.1552, 0.9902], ["S", 0.4709, 0.1564, 0.1152], ["W", 0.9713, 0.8224, 0.0527], ["S", 0.6384, 0.4895, 0.9911], ["S", 0.6362, 0.4878, 0.114], ["W", 0.9693, 0.3213, 0.0518], ["S", 0.6373, 0.9889, 0.99], ["S", 0.6373, 0.9892, 0.1149], ["O", 0.2999, 0.5169, 0.3184], ["O", 0.9972, 0.4885, 0.7451], ["O", 0.3397, 0.831, 0.3237], ["O", 0.6989, 0.573, 0.5445], ["O", 0.5856, 0.1953, 0.5314], ["O", 0.5499, 0.9703, 0.7875], ["Ta", 0.5126, 0.0244, 0.5745], ["O", 0.4111, 0.4057, 0.7859], ["O", 0.238, 0.1216, 0.5686], ["O", 0.9254, 0.8075, 0.6125], ["O", 0.421, 0.5348, 0.6957], ["O", 0.5487, 0.879, 0.6032], ["O", 0.1401, 0.6917, 0.8363], ["Ta", 0.9465, 0.5743, 0.689], ["Ta", 0.7511, 0.6497, 0.2889], ["O", 0.4232, 0.7955, 0.7014], ["O", 0.0888, 0.6887, 0.6444], ["O", 0.4917, 0.3544, 0.6311], ["Ta", 0.3641, 0.8981, 0.4543], ["O", 0.449, 0.1766, 0.7365], ["Ta", 0.0237, 0.0067, 0.2934], ["O", 0.14, 0.989, 0.6711], ["Er", 0.3582, 0.0523, 0.3397], ["O", 0.5647, 0.9589, 0.5032], ["Ta", 0.9554, 0.2894, 0.7013], ["O", 0.0371, 0.994, 0.7644], ["O", 0.0936, 0.0721, 0.4657], ["Er", 0.0628, 0.3618, 0.2786], ["Er", 0.6906, 0.1996, 0.4545], ["O", 0.2783, 0.5656, 0.7906], ["Er", 0.0604, 0.4669, 0.8296], ["O", 0.647, 0.9507, 0.3277], ["Ta", 0.3005, 0.3896, 0.3716], ["Ta", 0.8462, 0.7564, 0.5451], ["O", 0.9744, 0.9038, 0.8687], ["Er", 0.9994, 0.842, 0.4223], ["Ta", 0.8464, 0.4863, 0.3639], ["Er", 0.5325, 0.0454, 0.6998], ["Ta", 0.6975, 0.1328, 0.309], ["O", 0.3278, 0.9238, 0.5281], ["O", 0.2177, 0.3586, 0.4435], ["O", 0.1672, 0.6096, 0.5114], ["Er", 0.3384, 0.7856, 0.7845], ["O", 0.2223, 0.9049, 0.416], ["Er", 0.5606, 0.4322, 0.7109], ["O", 0.8226, 0.0932, 0.845], ["Ta", 0.2397, 0.2153, 0.5077], ["O", 0.3943, 0.5822, 0.5943], ["O", 0.0697, 0.2937, 0.7736], ["O", 0.4712, 0.3588, 0.889], ["O", 0.8695, 0.6871, 0.3544], ["O", 0.5375, 0.1329, 0.2884], ["O", 0.4715, 0.5467, 0.3993], ["Ta", 0.2722, 0.4224, 0.7473], ["O", 0.9887, 0.4949, 0.3228], ["Er", 0.9921, 0.1751, 0.4217], ["O", 0.2408, 0.9061, 0.7591], ["O", 0.7077, 0.4603, 0.3127], ["O", 0.263, 0.2526, 0.7081], ["O", 0.2572, 0.4702, 0.2186], ["O", 0.982, 0.6132, 0.4248], ["O", 0.5935, 0.6582, 0.2981], ["O", 0.0149, 0.7879, 0.5151], ["O", 0.4935, 0.0541, 0.4137], ["O", 0.2663, 0.1442, 0.815], ["O", 0.6727, 0.7615, 0.6707], ["O", 0.9778, 0.9972, 0.3667], ["O", 0.8726, 0.8433, 0.264], ["O", 0.9338, 0.33, 0.4645], ["O", 0.1524, 0.399, 0.6805], ["Ta", 0.7024, 0.143, 0.8151], ["O", 0.7659, 0.5941, 0.2175], ["Ta", 0.9858, 0.5135, 0.4868], ["O", 0.9159, 0.1133, 0.6788], ["O", 0.4281, 0.3402, 0.4906], ["O", 0.3781, 0.9828, 0.6296], ["Ta", 0.4954, 0.7208, 0.6492], ["O", 0.8731, 0.4802, 0.5437], ["Er", 0.6108, 0.5253, 0.4583], ["O", 0.095, 0.2852, 0.3522], ["Ta", 0.4737, 0.2753, 0.8237], ["O", 0.9017, 0.3819, 0.6525], ["O", 0.7976, 0.9096, 0.5495], ["O", 0.7701, 0.0269, 0.4401], ["Er", 0.3219, 0.549, 0.5048], ["O", 0.5491, 0.1626, 0.8493], ["O", 0.0713, 0.1656, 0.2549], ["Er", 0.0412, 0.1221, 0.8367], ["O", 0.8242, 0.3507, 0.839], ["O", 0.6446, 0.4039, 0.7902], ["Er", 0.4685, 0.7331, 0.3461], ["O", 0.1697, 0.972, 0.2924], ["Ta", 0.6848, 0.8781, 0.4901], ["O", 0.1937, 0.3348, 0.5455], ["O", 0.8395, 0.2132, 0.2595], ["O", 0.7761, 0.2622, 0.3676], ["O", 0.793, 0.7758, 0.4638], ["O", 0.3425, 0.2513, 0.3557], ["Er", 0.9054, 0.9017, 0.6872], ["O", 0.6404, 0.1556, 0.6269], ["Er", 0.0378, 0.801, 0.8057], ["O", 0.7218, 0.4145, 0.4311], ["O", 0.7612, 0.1979, 0.7433], ["O", 0.3771, 0.7448, 0.4319], ["Er", 0.1635, 0.8872, 0.5958], ["O", 0.9249, 0.7104, 0.7326], ["Er", 0.6822, 0.371, 0.5936], ["Er", 0.2961, 0.3523, 0.6246], ["O", 0.757, 0.5057, 0.6668], ["O", 0.1224, 0.3299, 0.8781], ["Ta", 0.2345, 0.0741, 0.7348], ["O", 0.5445, 0.689, 0.494], ["H", 0.2759, 0.4099, 0.1959], ["H", 0.8135, 0.6715, 0.193], ["H", 0.3245, 0.5025, 0.2484], ["H", 0.2407, 0.7638, 0.3202], ["H", 0.9333, 0.8712, 0.9035], ["H", 0.5336, 0.3782, 0.919], ["H", 0.7707, 0.393, 0.8225], ["H", 0.1805, 0.358, 0.9096]]}, "structure_after_r2scan": {"lattice_angstrom": [[10.97, 0.0, 0.0], [-5.485, 9.5, 0.0], [0.0, 0.0, 25.041]], "sites_fractional": [["W", 0.1157, 0.6739, 0.0514], ["S", 0.781, 0.3394, 0.9891], ["S", 0.7824, 0.3405, 0.1149], ["W", 0.2823, 0.0067, 0.0524], ["S", 0.9487, 0.6737, 0.989], ["S", 0.9497, 0.6737, 0.1142], ["W", 0.114, 0.1729, 0.0523], ["S", 0.782, 0.8407, 0.9894], ["S", 0.7818, 0.8396, 0.1149], ["W", 0.2817, 0.5072, 0.0518], ["S", 0.9478, 0.1723, 0.9892], ["S", 0.9482, 0.174, 0.1151], ["W", 0.4486, 0.8401, 0.0521], ["S", 0.1149, 0.5067, 0.9888], ["S", 0.1142, 0.5068, 0.114], ["W", 0.4487, 0.339, 0.0519], ["S", 0.1162, 0.0077, 0.9897], ["S", 0.1148, 0.0065, 0.115], ["W", 0.6149, 0.6737, 0.0519], ["S", 0.2816, 0.3394, 0.9899], ["S", 0.2821, 0.3398, 0.1142], ["W", 0.782, 0.007, 0.0523], ["S", 0.4484, 0.6736, 0.9891], ["S", 0.4484, 0.6732, 0.1147], ["W", 0.6153, 0.1734, 0.0524], ["S", 0.2827, 0.8411, 0.9891], ["S", 0.2818, 0.8395, 0.1148], ["W", 0.7824, 0.5065, 0.052], ["S", 0.4487, 0.1721, 0.9896], ["S", 0.4487, 0.1733, 0.1152], ["W", 0.9487, 0.8403, 0.052], ["S", 0.6162, 0.5075, 0.99], ["S", 0.6144, 0.506, 0.1142], ["W", 0.9479, 0.3396, 0.0516], ["S", 0.6156, 0.0071, 0.9895], ["S", 0.6151, 0.0065, 0.115], ["O", 0.3074, 0.51, 0.3206], ["O", 0.0064, 0.4806, 0.7418], ["O", 0.3444, 0.823, 0.3276], ["O", 0.7094, 0.566, 0.545], ["O", 0.5994, 0.1957, 0.5323], ["O", 0.5558, 0.9636, 0.784], ["Ta", 0.5196, 0.023, 0.5747], ["O", 0.4149, 0.3961, 0.7829], ["O", 0.245, 0.1179, 0.5699], ["O", 0.9332, 0.8014, 0.6132], ["O", 0.4337, 0.5287, 0.6925], ["O", 0.5554, 0.8767, 0.6027], ["O", 0.1482, 0.6859, 0.8305], ["Ta", 0.9549, 0.571, 0.6877], ["Ta", 0.7553, 0.6428, 0.293], ["O", 0.4294, 0.7881, 0.6994], ["O", 0.0968, 0.6864, 0.6431], ["O", 0.5041, 0.3492, 0.629], ["Ta", 0.371, 0.8918, 0.4558], ["O", 0.46, 0.1739, 0.7345], ["Ta", 0.0289, 0.9991, 0.2963], ["O", 0.1454, 0.9826, 0.6694], ["Er", 0.3594, 0.0419, 0.3432], ["O", 0.5721, 0.9571, 0.504], ["Ta", 0.9644, 0.2835, 0.6972], ["O", 0.0465, 0.9912, 0.7611], ["O", 0.0981, 0.0648, 0.4674], ["Er", 0.0568, 0.3477, 0.2834], ["Er", 0.6981, 0.1903, 0.456], ["O", 0.286, 0.5611, 0.786], ["Er", 0.0704, 0.4633, 0.824], ["O", 0.6461, 0.9408, 0.3328], ["Ta", 0.3052, 0.3804, 0.3735], ["Ta", 0.8548, 0.7515, 0.5455], ["O", 0.9913, 0.9072, 0.8644], ["Er", 0.0062, 0.8356, 0.4249], ["Ta", 0.8494, 0.4791, 0.3684], ["Er", 0.5348, 0.037, 0.6984], ["Ta", 0.6954, 0.1217, 0.3128], ["O", 0.3351, 0.9231, 0.5288], ["O", 0.2194, 0.3467, 0.4452], ["O", 0.182, 0.6026, 0.509], ["Er", 0.3462, 0.7798, 0.7807], ["O", 0.2271, 0.896, 0.4174], ["Er", 0.5632, 0.4183, 0.7091], ["O", 0.8325, 0.0831, 0.8395], ["Ta", 0.2451, 0.2107, 0.5089], ["O", 0.4065, 0.578, 0.5921], ["O", 0.078, 0.2885, 0.7692], ["O", 0.4668, 0.3403, 0.8885], ["O", 0.8771, 0.6808, 0.3576], ["O", 0.5358, 0.1218, 0.2919], ["O", 0.47, 0.5369, 0.4055], ["Ta", 0.2812, 0.4175, 0.7434], ["O", 0.9912, 0.4823, 0.3285], ["Er", 0.9981, 0.1657, 0.4239], ["O", 0.2532, 0.9032, 0.7555], ["O", 0.7106, 0.4532, 0.3175], ["O", 0.2771, 0.2493, 0.7032], ["O", 0.2401, 0.4717, 0.2231], ["O", 0.9848, 0.6074, 0.429], ["O", 0.6023, 0.6567, 0.3058], ["O", 0.0264, 0.7896, 0.516], ["O", 0.4979, 0.0513, 0.4163], ["O", 0.2729, 0.1366, 0.8116], ["O", 0.6845, 0.7641, 0.6689], ["O", 0.9838, 0.989, 0.3696], ["O", 0.8805, 0.834, 0.2666], ["O", 0.9391, 0.3215, 0.4656], ["O", 0.1622, 0.3925, 0.6764], ["Ta", 0.7119, 0.1351, 0.811], ["O", 0.7591, 0.5779, 0.2216], ["Ta", 0.9961, 0.5056, 0.4889], ["O", 0.9253, 0.1066, 0.676], ["O", 0.4346, 0.3446, 0.4944], ["O", 0.3833, 0.9777, 0.6303], ["Ta", 0.5057, 0.7163, 0.6474], ["O", 0.8901, 0.482, 0.547], ["Er", 0.6189, 0.5206, 0.4615], ["O", 0.0995, 0.2771, 0.3549], ["Ta", 0.4813, 0.2673, 0.822], ["O", 0.9076, 0.3769, 0.6499], ["O", 0.8038, 0.9033, 0.5509], ["O", 0.779, 0.024, 0.4425], ["Er", 0.3335, 0.5388, 0.5027], ["O", 0.5606, 0.1567, 0.8461], ["O", 0.0711, 0.158, 0.2583], ["Er", 0.0493, 0.1193, 0.831], ["O", 0.8374, 0.343, 0.8348], ["O", 0.6493, 0.4007, 0.79], ["Er", 0.471, 0.725, 0.3505], ["O", 0.1775, 0.9687, 0.2948], ["Ta", 0.691, 0.8725, 0.4918], ["O", 0.1994, 0.33, 0.5466], ["O", 0.8389, 0.203, 0.2638], ["O", 0.775, 0.2512, 0.3709], ["O", 0.8002, 0.7697, 0.4651], ["O", 0.3474, 0.2417, 0.359], ["Er", 0.9153, 0.8985, 0.6856], ["O", 0.6449, 0.1523, 0.6282], ["Er", 0.0548, 0.8041, 0.8029], ["O", 0.7259, 0.4056, 0.4349], ["O", 0.7683, 0.1901, 0.7393], ["O", 0.3921, 0.742, 0.4335], ["Er", 0.1709, 0.8852, 0.5958], ["O", 0.9387, 0.7085, 0.7323], ["Er", 0.696, 0.3673, 0.5945], ["Er", 0.3128, 0.3534, 0.6223], ["O", 0.7633, 0.5, 0.6679], ["O", 0.1284, 0.3254, 0.873], ["Ta", 0.2444, 0.0716, 0.7318], ["O", 0.5543, 0.6831, 0.4965], ["H", 0.2654, 0.4158, 0.2007], ["H", 0.8022, 0.6529, 0.1958], ["H", 0.3055, 0.5046, 0.2544], ["H", 0.2451, 0.7553, 0.3247], ["H", 0.9517, 0.8738, 0.8992], ["H", 0.5381, 0.4174, 0.909], ["H", 0.7836, 0.3871, 0.8209], ["H", 0.1988, 0.3578, 0.9007]]}, "definitions": "The barrier for holes is the channel's valence edge less the insulator's, and that for electrons is the insulator's conduction edge less the channel's. By our own rule, the glass's valence edge passes over one filled level for every 20 anions, which in oxides usually puts it 0.2 to 0.7 eV under the highest, and with nitrogen can put it further. Its conduction edge passes over up to as many empty levels that are spread over fewer than ten atoms.", "run_times": ["r²SCAN and HSE06 on the channel in our DFT code, 2 runs (3 to 12 atoms): 22 to 28 s each on 16 vCPUs (AMD EPYC, Intel Xeon).", "melt, quench and vibrations of the glass with PET-MAD, 6 runs (96 atoms): 819 to 1,031 s each on 4 vCPUs (Intel Xeon).", "r²SCAN relaxation of the glass in our DFT code, 6 runs (96 atoms): 144 to 791 s each on 16 vCPUs (AMD EPYC, Intel Xeon).", "levels of the glass in our DFT code, once with HSE06 and twice with dielectric-dependent PBE0, 6 runs (96 atoms): 209 to 1,172 s each on 16 vCPUs (AMD EPYC, Intel Xeon).", "melt and quench of the film with PET-MAD, 16 runs (120 atoms): 681 to 2,093 s each on 4 vCPUs (AMD EPYC, Intel Xeon).", "relaxation of the sheet on the film with PET-MAD and D3, 16 runs (156 atoms): 253 to 636 s each on 4 vCPUs (AMD EPYC, Intel Xeon).", "r²SCAN+rVV10 relaxation of the stack in our DFT code, 16 runs (156 atoms): 68 to 209 s each on 16 vCPUs (AMD EPYC, Intel Xeon)."]}